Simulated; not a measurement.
{"formula": "RhSnSbO6", "space_group": "P4_2nm", "property": "dielectric response", "method": {"name": "r²SCAN perturbation theory, at 0 K", "program": "dft", "known_error": "In our tests against measurements, in r²SCAN, electronic permittivities over 5, in transition metals' compounds, were typically 16% too high (12 crystals), and static ones under 20 in those compounds were 13% off (10, mostly measured at room temperature)."}, "notes": ["In our tests on crystals that have gaps under 1.5 eV and no Pb or Bi, the electronic permittivity was up to 40% off.", "The indices and the reflectance, at normal incidence, hold well below the gap and above the vibrations, and the polarisability is by Clausius and Mossotti's relation. A single permittivity is a mean over directions, and the single index and the reflectance follow from the mean electronic permittivity. The principal indices are listed lowest first, and the birefringence is their spread.", "Tensors have x along a and y in the plane of a and b, and a Born tensor is that of the atom at its site's listed position, with a row for each direction of the field. An element's sites are numbered in the structure's order.", "The listed frequencies are harmonic, at Γ and transverse, with each degenerate set given once. Stability away from Γ wasn't calculated.", "The static permittivity is for a cell that keeps its shape, so it leaves out any part from a piezoelectric strain.", "The values leave out spin–orbit coupling.", "The remaining notes are on the crystal's structure and ground state.", "In our tests on compounds of Rh, Ir, Pd, Pt or Au with oxygen or a halogen, the gap in r²SCAN was typically 30 to 50% narrower than HSE06's, which may itself be too wide."], "caution": "Some of these results are doubtful; see the notes after them.", "values": {"static_permittivity": 10.8, "electronic_permittivity": 5.44, "ionic_permittivity": 5.38, "refractive_index": 2.33, "principal_refractive_indices": [2.251, 2.251, 2.487], "birefringence": 0.236, "reflectance_below_the_gap": 0.16, "electronic_polarisability_Å3_per_formula_unit": 14.7, "static_permittivity_tensor": [[11.0, 0, 0], [0, 11.0, 0], [0, 0, 10.5]], "electronic_permittivity_tensor": [[5.07, 0, 0], [0, 5.07, 0], [0, 0, 6.18]], "born_charges_e": [{"site": "Rh", "mean": 2.48, "tensor": [[2.27, -0.81, 0], [-0.81, 2.27, 0], [0, 0, 2.89]]}, {"site": "Sn", "mean": 4.44, "tensor": [[4.3, -0.58, 0], [-0.58, 4.3, 0], [0, 0, 4.71]]}, {"site": "Sb", "mean": 5.09, "tensor": [[5.0, -0.76, 0], [-0.76, 5.0, 0], [0, 0, 5.28]]}, {"site": "O1", "mean": -1.95, "tensor": [[-1.78, -0.68, 0.15], [-0.68, -1.78, 0.15], [0.22, 0.22, -2.29]]}, {"site": "O2", "mean": -2.05, "tensor": [[-2.09, -1.03, 0.14], [-1.03, -2.09, 0.14], [0.04, 0.04, -1.96]]}, {"site": "O3", "mean": -2.01, "tensor": [[-1.91, -0.83, -0.15], [-0.83, -1.91, -0.15], [-0.33, -0.33, -2.19]]}], "infrared_active_frequencies_cm-1": [110, 153, 199, 227, 254, 280, 286, 286, 311, 316, 517, 527, 531, 555, 582, 586, 596, 626, 660, 670, 753, 757], "permittivity_that_each_adds": [0.01, 0.04, 0.45, 1.01, 0.01, 0.2, 0.1, 0.22, 0.11, 0.63, 1.13, 0.01, 0.03, 0.65, 0.01, 0.02, 0.09, 0.03, 0.64, 0.0, 0.0, 0.0], "other_optical_frequencies_cm-1": [101, 180, 206, 236, 261, 264, 300, 340, 350, 536, 621, 648, 694, 746, 768], "highest_polar_longitudinal_frequency_cm-1": 758}, "structure": {"cell": {"a": 4.673, "c": 9.451}, "sites": [["Rh", "2a", 0, 0, 0], ["Sn", "2a", 0, 0, 0.3331], ["Sb", "2a", 0, 0, 0.6657], ["O", "4c", 0.1891, 0.1891, 0.8299], ["O", "4c", 0.193, 0.193, 0.5037], ["O", "4c", 0.1972, 0.1972, 0.1659]], "relaxed_in": "r²SCAN", "starting_structure": "a calculated one from the Alexandria database"}, "ground_state": {"method": "r²SCAN", "program": "dft", "energy_above_hull_meV_per_atom": 2, "magnetic_order": "none"}, "notes_on_the_results": {"notes": ["The k-mesh may be coarse for the vibrations. It wasn't refined further, since a small error in their forces would change the static permittivity by under 4%.", "The least direct gap is only 1.33 eV in r²SCAN, whose gaps are usually too narrow, so the electronic permittivity and the figures that grow with it may be too large. In our tests r²SCAN's ε∞ was 7% above measurement in GaAs, but 29% in Cu₂O, whose band edge has d states.", "Of the 5.38 that the ions add to the mean permittivity, 1.13 comes from the vibration at 517 cm⁻¹ (kinetic energy 79% O and 13% Rh), 1.01 from that at 227 cm⁻¹ (56% O, 21% Sb and 18% Rh) and 0.65 from that at 555 cm⁻¹ (93% O). The lowest vibration that adds 0.1 or more is at 199 cm⁻¹ (44% Sn and 40% O), and adds 0.45. The polar vibrations' mean frequency, weighted by what each adds and taken over inverse squares, is 317 cm⁻¹. That leaves out those under 199 cm⁻¹, which together add only 0.05.", "The lowest optical vibration's kinetic energy is 100% O, and the highest one's 99% O."]}, "run_times": {"this_property": ["r²SCAN DFPT Γ-point phonons, permittivity and Born charges with their ground state (18 atoms, 100 k-points, further k-points of its own for the field's response): 2.1 min on 16 vCPUs (Intel Xeon)."]}}